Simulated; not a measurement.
{"formula": "Ba3Bi4O12", "space_group": "Im-3m", "property": "surface energy and work function", "of": {"face": "(1 0 0)", "terminations": ["4 O, with 4 Bi at 0.10 Å beneath it as cut", "Ba3O4, with 4 O at 2.04 Å beneath it as cut"]}, "method": {"name": "r²SCAN on a slab", "program": "dft", "known_error": "In our r²SCAN tests, work functions were 0.2 eV too low on average and up to 0.7 (37 faces of 16 crystals), and five elements' mean surface energies within 21% of measurement; compounds' are untested."}, "notes": ["The surface stress is rough: in our test on one face of a metal, it went from 0.8 to 1.9 N/m with the mesh and the thickness.", "The cut breaks 16.4 Ba–O (2.89 to 3.03 Å) and 5.5 Bi–O (2.14 Å) bonds per nm², for the two new faces together.", "The slab's two sides differ, so its energy and stress are their means, and any pair of numbers is in the order of the terminations.", "The slab is bare and stoichiometric. A learned potential (PET-OMat) chose its cut and starting positions, from which r²SCAN relaxed it, with its middle held. A reconstruction may have been missed, and no other thickness was tried.", "The values leave out spin–orbit coupling."], "caution": "Some of these results are doubtful; see the notes after them.", "values": {"mean_surface_energy_J_per_m2": 0.73, "work_function_eV": [5.14, 3.62], "mean_tensile_surface_stress_averaged_over_directions_N_per_m": 0.7, "outer_atoms_move_out_from_slab_middle_A": [{"O": -0.06}, {"Ba": {"least": -0.35, "greatest": -0.23}, "O": -0.13}]}, "structure": {"cell": {"a": 8.556}, "sites": [["Ba", "6b", 0, 0.5, 0.5], ["Bi", "8c", 0.25, 0.25, 0.25], ["O", "24h", 0, 0.2612, 0.2612]], "relaxed_in": "r²SCAN", "starting_structure": "a calculated one from the Alexandria database", "slab": {"atoms": 57, "thickness_A": 12.8, "surface_cell": {"a": 8.56, "b": 8.56, "gamma": 90.0}}}, "ground_state": {"method": "r²SCAN", "program": "dft", "energy_above_hull_meV_per_atom": 21, "magnetic_order": "none"}, "notes_on_the_results": {"notes": ["The final run, on a finer mesh than the relaxation's, leaves forces of up to 0.12 eV/Å, so the moves are rough.", "The remaining notes are on the crystal's structure and ground state.", "The crystal's relaxation began in space group Im-3 with 19 atoms in the primitive cell, and ended within 0.03 Å of the higher symmetry of space group Im-3m.", "By the formula's charges, its Bi has a partly filled s shell, so in the real crystal those ions may split into two valences and open a gap. In our tests BaBiO₃, SrBiO₃ and BiO₂ were metals with one Bi site, but had gaps in lower forms with two."]}, "run_times": {"this_property": ["The learned potential PET-OMat, first guess at the structure, which DFT may not use (19 atoms): 8 s on 4 vCPUs (Intel Xeon).", "The learned potential PET-OMat, screening and relaxations of candidate slabs, 4 runs: from 71 s (at most 112 atoms, 1 face) to 6.5 min (at most 112 atoms, 6 faces) on 16 vCPUs (AMD EPYC), summing to 12 min.", "r²SCAN relaxation in a fixed cell, 6 runs (cell with vacuum): from 32 s (38 atoms, 25 k-points, 6 steps) to 8.8 min (76 atoms, 15 k-points, 7 steps) on 16 vCPUs, summing to 15 min.", "r²SCAN single point, 9 runs: from 33 s (19 atoms, 672 k-points) to 3.1 min (38 atoms, 64 k-points, cell with vacuum) on 16 vCPUs, summing to 15 min.", "r²SCAN single point with band energies (76 atoms, 28 k-points, bands at 17 k-points, cell with vacuum): 10 min on 16 vCPUs (Intel Xeon).", "Together these used 14 vCPU-hours.", "These runs were for 6 cuts of its faces together."]}}